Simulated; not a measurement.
{"material": "amorphous Hf₅₉La₃₆Mg₅ oxide", "family": "amorphous high-κ oxides", "design": {"base": "Hf", "second": "Mg", "second_percent": 5, "third": "La", "third_percent": 36, "fourth": null, "fourth_percent": 0, "nitrogen": 0}, "nominal_atomic_percent": {"Hf": 21.3, "La": 13.0, "Mg": 1.81, "O": 63.9}, "method": "One cell of this glass, which learned potentials quenched from the melt and DFT then relaxed. One cell's values scatter about the glass's. Springs kept the hot anions from pairing. So fast a quench leaves more disorder than a real glass has, and the composition may really crystallise or unmix. VASP then calculated the cells in r²SCAN+rVV10 at one k-point, without spin. A cell counts as relaxed if no force is over 0.15 eV/Å. A learned potential proposes how the ions follow a strain or a field, and directions in which it slides are pinned. That can leave one cell's modulus a fifth too high. The moduli are Voigt's averages, an upper bound. Neighbours are counted within 1.32 times the cation's usual distance to its three nearest anions, and their means are over the cations. The mean bond length averages each kind of bond's median. The formation energy is from the elements' crystals and molecules, whose runs had their own cutoff and k-meshes, with no correction. The electrons' responses are plain r²SCAN's. The spectrum is of independent electrons on a finer mesh, with the empty bands raised by HSE06's shift. Tauc's line is fitted where α is 30,000 to 200,000 per cm, and no gap is given where it ends well below the cells' lowest transitions. The index is at 633 nm, from ε∞ in a finite field, with that spectrum's dispersion.", "check_against_measurements": {"summary": "Against measurements on dense films and bulk glasses of oxides and oxynitrides, this method's mean error, and its root-mean-square error in a change, were: density 1% low and 5% (45 cases); Young's modulus 18% low and 21% (29 cases); index 1% high and 3% (34 cases); dielectric constant κ 3% low and 37% (76 cases); Tauc gap 13% low and 23% (31 cases, and 1 with no value). Over amorphous materials of all sorts, they were 1% high and 2% for 50 bond lengths, and 1% high and 13% for 53 coordination numbers. No formation energy or thermal conductivity was compared.", "properties": {"density": {"bar": "met", "least_change_taken_as_resolved": "12%"}, "Young's modulus": {"bar": "missed, with an error in a change of 21% (23% among films), against a bar of 11% and 64% for predicting no change", "least_change_taken_as_resolved": "26%"}, "refractive index": {"bar": "missed, with an error in a change of 4.1% among films, against a bar of 3.5% and 19% for predicting no change", "least_change_taken_as_resolved": "7%"}, "dielectric constant κ": {"bar": "missed, with an error in a change of 37% (45% among films), against a bar of 15% and 90% for predicting no change", "least_change_taken_as_resolved": "57%"}, "Tauc gap": {"bar": "missed, with an error in a change of 23%, against a bar of 9% and 39% for predicting no change", "least_change_taken_as_resolved": "26%"}, "mean bond length": {"bar": "missed, with an error in a change of 2.7% among films, against a bar of 2% and 22% for predicting no change", "least_change_taken_as_resolved": "4%"}, "mean coordination number": {"bar": "missed, with an error in a change of 13% (15% among films), against a bar of 10% and 69% for predicting no change", "least_change_taken_as_resolved": "17%"}}}, "known_limit": "In the comparison with measurements, five of nine films with much La or Zr had a calculated κ of 1.6 to 1.8 times the measured one, though two of LaLuO₃ had a third too little. So a rise in κ that comes from adding either may not be real.", "atoms_in_the_cell": {"Hf": 21, "La": 14, "Mg": 2, "O": 65}, "density_g_per_cm3": 7.746, "youngs_modulus_gpa": 101.985, "mean_coordination": 6.27, "mean_bond_length_angstrom": 2.246, "formation_energy_ev_per_atom": -3.728, "static_dielectric_constant": 19.198, "refractive_index": 2.038, "tauc_gap_ev": 5.511, "bulk_modulus_gpa": 104.42, "shear_modulus_gpa": 38.133, "electronic_dielectric_constant": 4.036, "hse06_gap_between_levels_at_gamma_ev": 5.34, "failures": [], "structure_from_the_learned_potential": {"cubic_cell_side_angstrom": 11.342, "positions_angstrom": {"Hf": [[4.813, 1.559, 5.033], [9.877, 5.218, 7.698], [10.745, 8.349, 9.103], [9.583, 2.494, 9.366], [7.86, 10.008, 1.839], [6.274, 1.769, 2.148], [0.969, 5.489, 9.984], [4.746, 6.924, 6.092], [5.283, 7.405, 0.305], [8.138, 11.318, 4.743], [4.979, 11.12, 10.766], [9.879, 5.643, 3.399], [3.45, 0.945, 8.017], [3.358, 4.544, 7.143], [2.147, 8.721, 0.562], [2.437, 10.207, 5.726], [6.899, 4.372, 0.184], [8.549, 10.641, 10.006], [1.913, 5.88, 1.72], [2.68, 0.606, 2.5], [8.97, 7.086, 0.201]], "La": [[8.336, 3.209, 5.098], [8.288, 7.606, 5.735], [6.437, 3.12, 8.371], [3.515, 3.197, 11.084], [0.709, 7.31, 5.98], [9.86, 1.832, 1.942], [5.128, 5.009, 3.297], [6.205, 10.336, 7.417], [3.11, 8.253, 8.87], [4.844, 9.088, 3.341], [1.308, 3.446, 4.164], [10.745, 11.041, 6.862], [11.148, 9.384, 2.947], [0.729, 0.291, 10.448]], "Mg": [[1.039, 2.894, 8.187], [6.55, 6.602, 8.705]], "O": [[0.931, 7.739, 1.765], [3.008, 4.442, 2.488], [4.031, 9.365, 0.029], [2.236, 1.762, 9.389], [5.899, 2.97, 4.09], [8.234, 10.013, 6.302], [2.978, 6.577, 7.221], [10.14, 7.554, 4.194], [1.468, 10.511, 1.23], [3.951, 10.536, 8.897], [3.608, 0.907, 0.662], [0.665, 5.578, 3.279], [11.022, 1.532, 8.334], [1.649, 3.705, 6.515], [8.131, 5.431, 4.374], [1.821, 0.455, 6.907], [5.003, 1.435, 9.503], [5.841, 5.776, 1.283], [4.273, 11.253, 6.243], [7.857, 1.478, 3.341], [7.288, 6.392, 10.713], [6.113, 8.015, 7.144], [6.695, 0.992, 5.872], [2.279, 6.834, 10.853], [3.792, 5.194, 5.245], [3.726, 8.602, 5.489], [8.913, 8.585, 9.972], [5.042, 7.347, 9.709], [1.124, 9.11, 10.164], [0.976, 1.633, 2.445], [5.453, 4.129, 10.154], [6.383, 0.092, 0.952], [7.809, 2.841, 1.177], [10.991, 4.102, 9.091], [8.103, 3.807, 9.946], [9.171, 8.524, 1.558], [2.459, 4.434, 9.047], [9.15, 5.616, 1.539], [5.299, 3.259, 1.292], [3.606, 7.368, 1.719], [2.959, 1.784, 4.237], [10.437, 5.468, 5.873], [0.297, 6.553, 8.257], [8.317, 6.361, 7.791], [10.669, 6.742, 10.555], [10.425, 10.436, 9.174], [7.008, 9.878, 3.706], [1.685, 9.104, 7.265], [5.742, 7.135, 4.388], [6.573, 10.256, 9.77], [9.635, 1.112, 5.418], [0.546, 9.795, 5.084], [8.862, 3.477, 7.434], [6.423, 8.656, 1.303], [2.732, 10.278, 3.614], [4.936, 0.534, 3.246], [8.222, 1.021, 8.979], [10.508, 1.877, 11.021], [10.281, 8.439, 7.16], [10.146, 3.58, 3.605], [9.369, 10.791, 3.108], [5.427, 5.27, 7.42], [1.281, 4.522, 0.371], [9.028, 11.062, 0.479], [4.309, 2.569, 6.974]]}}, "structure_relaxed_by_dft": {"cubic_cell_side_angstrom": 11.328, "positions_angstrom": {"Hf": [[4.791, 1.541, 5.042], [9.857, 5.23, 7.693], [10.71, 8.338, 9.108], [9.572, 2.472, 9.327], [7.873, 9.994, 1.87], [6.268, 1.769, 2.165], [0.931, 5.483, 9.987], [4.718, 6.935, 6.058], [5.319, 7.393, 0.29], [8.127, 11.316, 4.763], [4.976, 11.094, 10.769], [9.9, 5.659, 3.415], [3.452, 0.924, 8.023], [3.349, 4.547, 7.122], [2.171, 8.707, 0.562], [2.441, 10.213, 5.684], [6.854, 4.33, 0.143], [8.55, 10.641, 10.028], [1.924, 5.885, 1.728], [2.685, 0.597, 2.482], [8.928, 7.106, 0.22]], "La": [[8.362, 3.218, 5.08], [8.258, 7.615, 5.708], [6.425, 3.075, 8.314], [3.468, 3.242, 11.115], [0.709, 7.316, 5.955], [9.866, 1.828, 1.933], [5.145, 5.016, 3.285], [6.242, 10.374, 7.473], [3.074, 8.209, 8.852], [4.827, 9.061, 3.3], [1.326, 3.441, 4.154], [10.737, 11.027, 6.861], [11.168, 9.414, 2.938], [0.773, 0.289, 10.414]], "Mg": [[1.052, 2.92, 8.19], [6.518, 6.596, 8.668]], "O": [[0.976, 7.752, 1.798], [3.026, 4.4, 2.418], [4.095, 9.335, 0.136], [2.271, 1.801, 9.38], [5.857, 2.943, 4.057], [8.235, 10.018, 6.319], [2.956, 6.574, 7.179], [10.128, 7.574, 4.18], [1.47, 10.505, 1.194], [3.845, 10.505, 8.99], [3.592, 0.911, 0.619], [0.716, 5.611, 3.335], [11.038, 1.536, 8.323], [1.636, 3.708, 6.495], [8.125, 5.441, 4.348], [1.827, 0.437, 6.916], [5.099, 1.332, 9.377], [5.799, 5.73, 1.245], [4.294, 11.203, 6.262], [7.857, 1.477, 3.351], [7.258, 6.362, 10.695], [6.056, 8.045, 7.129], [6.682, 1.032, 5.885], [2.264, 6.809, 10.874], [3.763, 5.189, 5.208], [3.675, 8.568, 5.406], [8.881, 8.594, 9.993], [5.014, 7.326, 9.688], [1.117, 9.075, 10.16], [0.985, 1.638, 2.42], [5.405, 4.078, 10.098], [6.358, 0.063, 0.998], [7.797, 2.862, 1.209], [10.95, 4.104, 9.094], [8.072, 3.763, 9.919], [9.241, 8.568, 1.539], [2.429, 4.457, 9.028], [9.188, 5.655, 1.556], [5.29, 3.22, 1.252], [3.634, 7.328, 1.735], [2.9, 1.686, 4.292], [10.392, 5.481, 5.858], [0.297, 6.559, 8.261], [8.301, 6.383, 7.79], [10.609, 6.725, 10.535], [10.42, 10.418, 9.196], [6.986, 9.873, 3.73], [1.715, 9.101, 7.222], [5.747, 7.126, 4.369], [6.575, 10.212, 9.811], [9.626, 1.125, 5.426], [0.54, 9.816, 5.079], [8.847, 3.483, 7.413], [6.53, 8.573, 1.3], [2.692, 10.228, 3.555], [4.885, 0.528, 3.233], [8.22, 0.978, 8.913], [10.487, 1.844, 10.984], [10.271, 8.446, 7.157], [10.177, 3.593, 3.598], [9.36, 10.783, 3.145], [5.411, 5.266, 7.376], [1.219, 4.534, 0.395], [8.988, 11.102, 0.518], [4.278, 2.564, 6.942]]}}, "run_times": ["melt and quench on the learned potential PET-MAD-S 1.6 (with VASP's single points, to correct its pressure), 6 runs (97 to 103 atoms): 7,594 to 10,497 s each on 4 vCPUs (AMD EPYC).", "r²SCAN+rVV10 relaxation in VASP, 6 runs (97 to 103 atoms): 631 to 6,796 s each on 16 vCPUs (AMD EPYC, Intel Xeon).", "r²SCAN response to a field in VASP, 4 runs (97 to 103 atoms): 2,618 to 6,656 s each on 16 vCPUs (AMD EPYC).", "r²SCAN+rVV10 force constants in VASP, 4 runs (97 to 103 atoms): 955 to 2,442 s each on 16 vCPUs (AMD EPYC, Intel Xeon).", "r²SCAN+rVV10 elastic constants in VASP, 6 runs (97 to 103 atoms): 2,150 to 5,168 s each on 16 vCPUs (AMD EPYC).", "HSE06 levels in VASP, 4 runs (97 to 103 atoms): 310 to 640 s each on 16 vCPUs (AMD EPYC, Intel Xeon).", "r²SCAN optical spectrum in VASP, 4 runs (97 to 103 atoms): 792 to 1,689 s each on 16 vCPUs (AMD EPYC, Intel Xeon)."]}